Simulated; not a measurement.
{"property": "adsorption energy", "adsorbate": "ZrCl4", "adsorbate_name": "zirconium tetrachloride", "adsorbate_formula": "Cl4Zr", "surface": "bare rutile GeO₂(110)", "series": ["Adsorption of the compounds MCl4 on bare rutile GeO₂(110), changing the central atom M", "Adsorption of ZrCl4 on the bare (110) faces of rutile oxides, changing the metal"], "definition": "The energy of the slab with one adsorbate, less those of the relaxed clean slab and the free adsorbate, so that a negative one means binding. It has no zero-point, thermal or spin–orbit term.", "method": "Plane-wave PAW DFT, with a dipole correction and Gaussian smearing of 0.01 eV, extrapolated to none. r²SCAN+rVV10 relaxed the slabs at a cutoff of 570 eV with the Γ point. rev-vdW-DF2, RPBE-D3, HSE06-D3 and ωB97M-V are self-consistent single points on those structures, at 510 eV (570 for ωB97M-V). D3 is the dftd3 library's, with zero damping for RPBE and Becke–Johnson damping for HSE06. The free adsorbate is in a box, at Γ. The DFT code's cutoffs are the middle of a smooth edge, and its single points have its search for lower electronic states. The slab's runs have no spin, and that with the adsorbate was tested for a magnetic state.", "slab": "The slab was cut from the bulk crystal, with 4 trilayers, of which the lowest 2 are held. Its back is bare and relaxed. Its cell has 96 O and 48 Ge, and one adsorbate on one side, which is 0.93 per nm².", "search": "The learned potential PET-MAD with D3 and another learned potential proposed poses from 208 starts and 48 further moves. DFT took a few steps in 9 trials, and went on to relax 3. The search was for the whole molecule, and didn't look for its reactions, whose products may lie much lower. Starts were put in contact, so a barrier may lie between the gas and a structure here.", "known_errors": "Against 25 measured energies of small molecules on bare MgO, TiO₂ and ZnO, r²SCAN+rVV10 passed our check. It missed them by 0.12 eV on average (20% of their mean), always binding too strongly, and changes between like cases by 0.08 eV (23%). The other methods' errors in the energies were 9% in rev-vdW-DF2, 17% in RPBE-D3, 24% in HSE06-D3 and 19% in ωB97M-V. None of those adsorbates had Cl or Zr, so this case counts as unchecked. In 76 adsorptions of molecules on silicon and, less often, its oxide and nitride, mostly weak ones, the mean differences from our values corrected to CCSD(T) were 8% (0.05 eV) for r²SCAN+rVV10, 10% for rev-vdW-DF2, 12% for ωB97M-V, 15% for RPBE-D3 and 17% for HSE06-D3. In 70 random cases, two searches that were at least as thorough as this one differed by over 0.05 eV in five (by up to 1.2 eV, or about 50%), and in a sixth only one of them found a minimum with the molecule whole. So a lower structure is missed in a few per cent or more. In 25 cases, 1.3 to 2 times the area moved the energy by 0.02 eV on average (1%), and 0.19 at most. In 27 cases on nine crystalline faces, a slab half as thick again moved it by 0.01 eV on average (1%) and 0.08 at most, but on rutile TiO₂(110) the thickness moved it by up to 0.3 eV (12%).", "notes": ["Binding on this face changes with the number of layers. On the bare slab, split water is bound about 0.1 eV (7%) more weakly than with five or six."], "adsorption_energy_eV": {"r²SCAN+rVV10": -2.38, "rev-vdW-DF2": -1.91, "RPBE-D3": -1.64, "HSE06-D3": -2.56, "ωB97M-V": -2.57}, "agreement": "The 5 functionals agree on the sign. They span 0.93 eV, or 39% of r²SCAN+rVV10's value.", "log10_of_the_desorption_rate_per_s": {"about": "Only an estimate, which takes the binding energy for the barrier. Its prefactor of 1e16 per second is assumed, and could be off by two or three powers of ten. Each 0.1 eV of error in the energy is about another, and r²SCAN+rVV10 mostly binds too strongly, so the true rate is probably higher, and may lie outside the range. A reaction may come first.", "150 °C": {"r²SCAN+rVV10": -12, "range_over_the_functionals": [-15, -4]}, "300 °C": {"r²SCAN+rVV10": -5, "range_over_the_functionals": [-7, 2]}}, "in_r²SCAN+rVV10": {"geometry": {"about": "A bond here is a distance within 0.4 Å of the sum of two covalent radii, or 0.3 Å with H.", "binding": "Its Zr is bonded to 2 O of the surface; 2 of its Cl are each bonded to 1 Ge of the surface.", "bonds_to_the_surface": {"adsorbate Zr (which had bonds to 4 Cl) to surface O (which had bonds to 2 Ge)": {"ang": [2.16, 2.16], "bond_index_ICOBI": [0.51, 0.51]}, "adsorbate Cl (which had bonds to 1 Zr) to surface Ge (which had bonds to 5 O)": {"ang": [2.36, 2.36], "bond_index_ICOBI": [0.54, 0.54]}}, "height_of_its_lowest_Cl_over_the_outermost_O_ang": 1.09, "its_most_changed_bonds_free_and_adsorbed_ang": {"Zr–Cl": [[2.323, 2.645], [2.324, 2.645], [2.323, 2.38], [2.323, 2.351]]}, "largest_move_in_the_slab_but_for_H_ang": {"Ge": 0.29}, "shortest_distance_to_its_periodic_images_ang": 7.35}, "parts_of_the_energy_eV": {"straining_the_slab": 2.04, "straining_the_adsorbate": 3.02, "joining_the_two_in_those_shapes": -7.44}, "rVV10's_term_within_the_whole_eV": -0.67, "bader_charges_e": {"net_on_the_adsorbate's_atoms": 0.17, "at_its_closest_bonds_before_and_after": {"adsorbate Zr (which had bonds to 4 Cl)": [2.35, 2.51], "surface O (which had bonds to 2 Ge)": [-1.23, -1.3], "adsorbate Cl (which had bonds to 1 Zr)": [-0.59, -0.58], "surface Ge (which had bonds to 5 O)": [2.53, 2.5]}}, "dipole_of_the_free_adsorbate_debye": 0.01, "shift_of_the_vacuum_level_on_adsorption_eV": 0.34, "vibrations": {"about": "Harmonic and unscaled. The slab is fixed but for atoms bonded to the adsorbate (unless 6.5 or more times as heavy as their partner), so some modes are partly the slab's. The zero-point change is with all of it fixed. The adsorbed list has only modes with over 12% of their kinetic energy on the adsorbate, so it may lack the Zr–O stretching against the surface, in which mostly the slab's lighter atom moves. Modes against the surface are rough, and those under 100 cm⁻¹ aren't listed.", "free_per_cm": [425, 423, 422, 373, 105, 104, 104], "adsorbed_per_cm": [397, 352, 297, 280, 253, 233, 218, 193, 178, 168, 161, 141, 123, 103], "change_of_zero_point_energy_on_adsorption_eV": 0.05}, "other_relaxed_structures": [{"binding": "It is split into Cl3Zr (bonded to the surface's O) and Cl (bonded to the surface's Ge). Within the adsorbate 1 Zr–Cl bond opened.", "energy_from_the_same_zero_eV": -2.26}], "structure": {"about": "In Å, from the slab's nearest atom, with z along the outward normal.", "cell_ang": [[10.619, 0.0, 0.0], [3.333, 10.083, 0.0], [0.0, 0.0, 33.0]], "adsorbate": ["Zr -1.55 -0.18 1.49", "Cl -4.06 0.55 1.13", "Cl -2.01 0.47 3.70", "Cl -0.25 -1.98 2.34", "Cl -1.45 2.44 1.13"], "nearest_atoms_of_the_slab": ["O 0.00 0.00 0.00", "O -2.20 -1.59 0.00", "Ge -1.69 2.50 -1.22", "Ge -4.05 0.80 -1.22", "O 0.20 2.40 -1.26", "O -4.54 -1.03 -1.26", "O -2.16 0.67 -1.22", "Ge -1.04 -0.89 -1.31", "O -1.18 4.31 -1.15", "O -5.93 0.88 -1.15", "O -3.55 2.59 -1.17", "O -3.52 5.00 0.05", "O -5.85 3.32 0.05", "O 0.07 -2.42 -1.17", "Ge 0.63 4.20 -1.44", "Ge -6.38 -0.87 -1.44", "Ge -3.43 -2.55 -1.07", "Ge 1.30 0.86 -1.07"]}}, "orbital_levels_from_the_vacuum_eV": {"about": "A thin slab's edges differ from a thick crystal's, and may be those of either face. An empty level within 1.2 eV of the vacuum is left out.", "r²SCAN+rVV10": {"clean_slab_over_the_whole_zone": {"highest_filled": -8.26, "lowest_empty": -5.97}, "free_adsorbate": {"highest_filled": -8.67, "lowest_empty": -3.37}, "with_the_adsorbate_on_the_mesh": {"highest_filled": -8.23, "lowest_empty": -6.25, "shares_of_those_on_the_adsorbate": [0.96, 0.01]}}, "HSE06": {"clean_slab_over_the_whole_zone": {"highest_filled": -9.12, "lowest_empty": -5.63}, "free_adsorbate": {"highest_filled": -9.3, "lowest_empty": -3.11}, "with_the_adsorbate_on_the_mesh": {"highest_filled": -8.84, "lowest_empty": -5.94, "shares_of_those_on_the_adsorbate": [0.96, 0.01]}}}, "runs_below": "They are those on the slab with its adsorbate, and any that ran out of memory. The references' had like inputs, and are left out with their warnings. The first steps were stopped after six on purpose, which the DFT code can call a failure.", "run_times": ["relaxations with a learned potential, and not DFT (149 atoms): 21 s on one shared H100.", "search for poses with the learned potential PET-MAD-S 1.6.0 and D3 (149 atoms): 1,146 s on 16 vCPUs (Intel Xeon).", "r²SCAN+rVV10 first steps from several poses in the DFT code, 3 runs (149 atoms): 110 to 469 s each on 8 vCPUs (AMD EPYC, Intel Xeon).", "r²SCAN+rVV10 relaxation, 2 runs (149 atoms): 62 to 185 s each on 8 vCPUs (AMD EPYC, Intel Xeon).", "r²SCAN+rVV10 forces at displaced structures, for vibrations, in the DFT code (149 atoms): 2,582 s on 8 vCPUs (Intel Xeon).", "r²SCAN+rVV10 single point, 2 runs (149 atoms): 415 to 517 s each on 8 vCPUs (AMD EPYC, Intel Xeon).", "rev-vdW-DF2 and RPBE single points (149 atoms): 62 s on 8 vCPUs (Intel Xeon).", "HSE06 single point (149 atoms): 657 s on 8 vCPUs (Intel Xeon).", "ωB97M-V single point (149 atoms): 3,524 s on 8 vCPUs (Intel Xeon)."]}